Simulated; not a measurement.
{"formula": "AlVMoO7", "space_group": "Pnma", "property": "surface energy and band edges", "of": {"face": "(0 1 0)", "termination": "half a plane of O, with half a plane of O at 0.16 Å, AlVMoO3 at 1.39 Å, 2 O at 2.65 Å, 2 O at 2.81 Å and AlVMoO3 at 4.07 Å beneath it as cut"}, "method": {"name": "r²SCAN on a slab, with HSE06 for the band edges that are marked so", "program": "dft", "known_error": "In our tests on ten faces, ionisation energies were on average 0.4 eV off in HSE06 and 0.8 in r²SCAN, and up to 1.1 and 1.7 too low (MgO), and seven faces' affinities 0.3 and 0.4 eV off on average, and up to 0.9 and 1.2; the surface energy is untested."}, "notes": ["The band edges are the crystal's own, and leave out the face's states in the gap.", "The cut isn't flat, but goes round some atoms.", "The cut breaks 3.8 Al–O (1.84 Å) and 3.8 V–O (1.82 Å) bonds per nm², for the two new faces together.", "The slab is bare and stoichiometric. A learned potential (PET-OMat) chose its cut and starting positions, from which r²SCAN relaxed it, with its middle held. A reconstruction may have been missed.", "The remaining notes are on the crystal's structure and ground state.", "In our tests on thirteen oxides of pentavalent V, the gap in r²SCAN was from 13% narrower than the measured one to 30% wider, and more often wider."], "values": {"surface_energy_J_per_m2": 0.79, "ionisation_energy_eV": 8.86, "electron_affinity_eV": 6.25, "ionisation_energy_hse06_eV": 9.64, "electron_affinity_hse06_eV": 5.78, "gap_at_face_eV": 2.21, "filled_surface_states_above_valence_top_eV": 0.4, "tensile_surface_stress_averaged_over_directions_N_per_m": 1.4, "outer_atoms_move_out_from_slab_middle_A": {"O": 0.12}}, "structure": {"cell": {"a": 12.788, "b": 5.372, "c": 8.171}, "sites": [["Al", "4c", 0.1123, 0.25, 0.2346], ["V", "4c", 0.0132, 0.25, 0.5695], ["Mo", "4c", 0.3555, 0.25, 0.454], ["O", "4c", 0.0921, 0.25, 0.7177], ["O", "4c", 0.2468, 0.25, 0.322], ["O", "4c", 0.4731, 0.25, 0.3423], ["O", "8d", 0.07, 0.0209, 0.4026], ["O", "8d", 0.1482, 0.008, 0.0848]], "relaxed_in": "r²SCAN", "starting_structure": "a measured one from the Crystallography Open Database", "slab": {"atoms": 120, "thickness_A": 16.1, "surface_cell": {"a": 8.17, "b": 12.79, "gamma": 90.0}}}, "ground_state": {"method": "r²SCAN", "program": "dft", "energy_above_hull_meV_per_atom": 1, "magnetic_order": "none"}, "notes_on_the_results": {"notes": ["Another cut of this face gives 0.79 J/m²."]}, "run_times": {"this_property": ["The learned potential PET-OMat, first guess at the structure, which DFT may not use (40 atoms): 10 s on 4 vCPUs (Intel Xeon).", "The learned potential PET-OMat, screening and relaxations of candidate slabs, 5 runs: from 14 s (at most 128 atoms) to 16 min (at most 128 atoms, 12 faces) on 16 vCPUs, summing to 34 min.", "r²SCAN relaxation in a fixed cell, 2 runs (6 k-points, cell with vacuum): 37 s (40 atoms, 5 steps) and 2.3 min (80 atoms, 7 steps) on 4 vCPUs (Intel Xeon 6975P-C).", "r²SCAN single point, 4 runs: from 23 s (40 atoms, 24 k-points) to 89 s (80 atoms, 12 k-points, cell with vacuum) on 4 vCPUs (Intel Xeon 6975P-C), summing to 3.3 min.", "r²SCAN single point with band energies, 4 runs (cell with vacuum): from 40 s (80 atoms, 12 k-points, bands at 22 k-points) to 7.1 min (240 atoms, 3 k-points, bands at 10 k-points) on 16 vCPUs, summing to 13 min.", "HSE06 single point with band energies (40 atoms, 30 k-points, bands at 5 k-points): 45 s on 32 vCPUs (AMD EPYC).", "r²SCAN single point with band energies, 2 runs (40 atoms, bands at 1 k-point): 28 s (30 k-points) and 30 s (18 k-points) on 4 vCPUs (Intel Xeon).", "HSE06 single point (40 atoms, 6 k-points, cell with vacuum): 5.5 min on 16 vCPUs (AMD EPYC).", "r²SCAN relaxation in a fixed cell, 6 runs (cell with vacuum): from 22 s (80 atoms, 4 k-points, 7 steps) to 3.6 min (240 atoms, 2 k-points, 8 steps) on 16 vCPUs, summing to 9.2 min.", "r²SCAN single point, 10 runs: from 8 s (80 atoms, 2 k-points, cell with vacuum) to 85 s (160 atoms, 3 k-points, cell with vacuum) on 16 vCPUs, summing to 5.1 min.", "r²SCAN single point (40 atoms, 30 k-points): 46 s on 4 vCPUs (Intel Xeon).", "HSE06 single point, 3 runs (2 k-points, cell with vacuum): from 50 s (80 atoms) to 9.1 min (160 atoms) on 16 vCPUs, summing to 12 min.", "Together these used 22 vCPU-hours.", "These runs were for 4 cuts of its faces together."]}}